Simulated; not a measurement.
{"formula": "PbHfS3", "space_group": "Pnma", "property": "electric field gradients and quadrupole couplings", "method": {"name": "r²SCAN", "program": "dft", "known_error": "In our tests on 74 crystals, 83 quadrupole couplings of various elements lay typically 10% from the measured ones, and within 25% four times in five, though small ones can be far off."}, "notes": ["The gradients are for atoms at rest. Vzz is the tensor's principal value of largest size. A coupling is the size of eQVzz/h, for the isotope's tabulated quadrupole moment Q (Stone, IAEA, INDC(NDS)-0833, 2021). A site's number counts its element's sites in the structure's order.", "Spin–orbit coupling is left out, which can move the gradients at and beside Pb and Hf. In our tests it moved some heavy elements' by next to nothing, and Bi's in Bi₂Se₃ by over half.", "We haven't compared a gradient at Pb with measurement, so the known error doesn't cover it."], "caution": "Some of these results are doubtful; see the notes after them.", "structure": {"cell": {"a": 9.181, "b": 3.765, "c": 14.055}, "sites": [["Pb", "4c", 0.0249, 0.25, 0.1734], ["Hf", "4c", 0.1644, 0.25, 0.5492], ["S", "4c", 0.0107, 0.25, 0.3961], ["S", "4c", 0.1725, 0.25, 0.9911], ["S", "4c", 0.2696, 0.25, 0.7131]], "relaxed_in": "r²SCAN", "starting_structure": "a measured one from the Crystallography Open Database"}, "values": {"sites": {"Pb": {"Vzz_1e21_V_per_m2": 20.0, "asymmetry": 0.85}, "Hf": {"Vzz_1e21_V_per_m2": -5.86, "asymmetry": 0.73, "isotope": "177Hf", "quadrupole_coupling_size_MHz": 478, "highest_NQR_line_MHz": 96.6}, "S1": {"Vzz_1e21_V_per_m2": -1.35, "asymmetry": 0.14, "Vzz_axis": "at 50° to its shortest bond (to Hf)", "isotope": "33S", "quadrupole_coupling_size_MHz": 2.27, "highest_NQR_line_MHz": 1.14}, "S2": {"Vzz_1e21_V_per_m2": 2.64, "asymmetry": 0.52, "Vzz_axis": "at 89° to its shortest bond (to Hf)", "isotope": "33S", "quadrupole_coupling_size_MHz": 4.44, "highest_NQR_line_MHz": 2.32}, "S3": {"Vzz_1e21_V_per_m2": -5.91, "asymmetry": 0.52, "Vzz_axis": "towards a neighbouring Hf", "isotope": "33S", "quadrupole_coupling_size_MHz": 9.91, "highest_NQR_line_MHz": 5.17}}}, "ground_state": {"method": "r²SCAN", "program": "dft", "energy_above_hull_meV_per_atom": 0, "magnetic_order": "none"}, "notes_on_the_results": {"notes": ["By Löwdin's projections, S1's p orbital along the axis of Vzz holds 1.59 electrons, and the two across it 1.56 each on average; S2's p orbital along the axis of Vzz holds 1.52 electrons, and the two across it 1.59 each on average; S3's p orbital along the axis of Vzz holds 1.65 electrons, and the two across it 1.50 each on average. These counts move charge from anions to cations, so they compare only between sites with like neighbours, and to about 0.03 electron. In our tests an imbalance of under 0.2 electron followed the gradient poorly.", "Where the asymmetry is near 1, Vzz's sign and axis say little.", "The remaining notes are on the crystal's structure and ground state.", "Spin–orbit coupling narrows the gap in r²SCAN little, if at all. In our tests on such compounds of Pb, Bi or Po, that gap was typically 20 to 30% narrower than HSE06's, which may itself be too wide."]}, "run_times": {"this_property": ["r²SCAN single point with electric field gradients (20 atoms, 84 k-points): 31 s on 4 vCPUs (AMD EPYC).", "r²SCAN single point (20 atoms, 84 k-points): 54 s on 4 vCPUs (AMD EPYC).", "Together these used 5.7 vCPU-minutes."]}}